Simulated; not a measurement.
{"formula": "Sr3Sc2O5Se", "space_group": "P4/mmm", "property": "elastic stiffness", "method": {"name": "r²SCAN, from the stresses under strains of about 1% with the atoms relaxed, at 0 K", "program": "dft", "known_error": "In our tests of r²SCAN on semiconductors and insulators without moments, the bulk modulus was typically 6% from the measured one (167 crystals), and the shear modulus 4%, mostly too high (57)."}, "notes": ["The constants are the independent ones, in Voigt's notation, with x along a and y in the plane of a and b.", "The first three moduli are a polycrystal's, as Hill's means of Reuss's and Voigt's bounds, and they give the sound speeds and the Debye temperature. The hydrostatic bulk modulus is a single crystal's, in the limit of zero pressure. The minimum conductivity is Cahill's estimate of what vibrations alone would carry in the same solid fully disordered, at high temperature, and isn't the crystal's.", "An elastically stable crystal can still have unstable vibrations.", "The remaining notes are on the crystal's structure and ground state.", "The gap in r²SCAN is typically 20 to 30% too narrow, by our tests."], "structure": {"cell": {"a": 4.089, "c": 10.923}, "sites": [["Sr", "1a", 0, 0, 0], ["Sr", "2g", 0, 0, 0.3407], ["Sc", "2h", 0.5, 0.5, 0.1806], ["O", "1c", 0.5, 0.5, 0], ["O", "4i", 0, 0.5, 0.2038], ["Se", "1d", 0.5, 0.5, 0.5]], "relaxed_in": "r²SCAN", "starting_structure": "a calculated one, made by putting other elements into a structure from the Materials Project or the Crystallography Open Database and relaxing it with the learned potential PET-OMat"}, "values": {"bulk_modulus_GPa": 91.1, "shear_modulus_GPa": 42.9, "young_modulus_GPa": 111, "poisson_ratio": 0.3, "elastically_stable": true, "elastic_constants_GPa": {"C11": 181, "C12": 99.3, "C13": 48.5, "C33": 112, "C44": 29.2, "C66": 80.8}, "density_g_per_cm3": 4.65, "hydrostatic_bulk_modulus_GPa": 85.9, "bulk_modulus_bounds_GPa": [85.9, 96.3], "shear_modulus_bounds_GPa": [39.4, 46.4], "universal_anisotropy_index": 1.0, "bulk_over_shear_modulus": 2.13, "young_moduli_along_x_y_z_GPa": [122, 122, 94.9], "linear_compressibilities_along_x_y_z_per_TPa": [2.37, 2.37, 6.89], "longitudinal_sound_speed_km_per_s": 5.65, "transverse_sound_speed_km_per_s": 3.04, "mean_sound_speed_km_per_s": 3.39, "debye_temperature_K": 396, "minimum_lattice_thermal_conductivity_W_per_m_K": 1.0}, "ground_state": {"method": "r²SCAN", "program": "dft", "energy_above_hull_meV_per_atom": 27, "magnetic_order": "none"}, "run_times": {"this_property": ["r²SCAN relaxation in a fixed cell for the elastic constants, 2 runs (11 atoms, 100 k-points, 5 steps): 11 to 15 s each on 16 vCPUs (AMD EPYC).", "r²SCAN relaxation in a fixed cell for the elastic constants, 3 runs (11 atoms, 100 k-points): from 10 s (1 step) to 33 s (5 steps) on 4 vCPUs (AMD EPYC), summing to 72 s.", "Together these used 12 vCPU-minutes."]}}